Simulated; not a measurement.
{"series": "A film of a tetragonal (P4mm) perovskite-type crystal (001), 17 cation planes thick, ending in BO₂, at the polar bulk's lattice, between Ag(001) electrodes", "what_changes": "the film", "about": "These values are gathered from the members' own records, and the series may have further members that aren't given here. A pair of members is compared in the methods that have both. The methods disagree on it if two put it in opposite orders, each by more than any stated margin, and it's otherwise too close to tell if one is within that margin. Signs are counted likewise. A percentage is null where the mean size is within the margin. Agreement between methods doesn't show that they're right.", "quantities": [{"quantity": "the upward polarisation in the film's middle, as a share of the bulk's at the same strain, after relaxing from the upward state", "methods_and_checks": ["Each is a shorted, periodic stack at 0 K, relaxed in r²SCAN+rVV10 in VASP from one domain, with interfaces that the learned potential PET-MAD proposed. The other methods are single points on that structure. The electrodes are strained onto the film, by amounts and in cells that can differ between members. An alloy is one ordered arrangement. A stack with an electrode of pure Fe, Co or Ni has collinear spin, and any other has no spin, even if it's magnetic. The barriers' changes on switching also miss our mark. Eight are a mean of 0.7 eV (130%) from measured ones, which is worse than guessing no change. SrRuO₃'s screening length on BaTiO₃ is 2.1 and 3.4 times two measured ones. An electrode twice as thick moved two stacks' changes by 0.05 eV (14 and 10%). Faces of nearly the same energy can have very different barriers, and the search can miss a lower one. Between HfO₂, Hf₀.₅Zr₀.₅O₂ and ZrO₂ on one electrode, beyond the usual shift between those films, 30% of the barriers differed by over 0.25 eV (14% of their mean), and the worst by 2.5 eV, which can reverse the change on switching. So such a difference may come from the face that was found, and not from the film or electrode."], "members": [{"member": "BaTiO₃", "note": "Its cell has 16 Å², with an electrode strained by up to 3%. Polarised upwards: Its polar displacements reverse part of the way across, and point inwards on both sides, so its polarisation and field are only means over two opposed domains. It has doubts on a rough line-up. ", "r²SCAN+rVV10": 0.15}, {"member": "KNbO₃", "note": "Its cell has 16 Å², with an electrode strained by up to 3%. Polarised upwards: Its polar displacements reverse part of the way across, and point inwards on both sides, so its polarisation and field are only means over two opposed domains. It has doubts on the k-mesh and a rough line-up. ", "r²SCAN+rVV10": 0.03}, {"member": "PbTiO₃", "note": "Its cell has 15 Å², with an electrode strained by up to 5%. It has doubts on the k-mesh. ", "r²SCAN+rVV10": 0.67}, {"member": "PbZr₀.₅Ti₀.₅O₃", "note": "Its cell has 32 Å², with an electrode strained by up to 2%. It has doubts on the k-mesh and carriers that may spill into the film in r²SCAN+rVV10.", "r²SCAN+rVV10": 0.86}]}, {"quantity": "the electron barrier at the top electrode, with the polarisation pointing towards it, with HSE06's band edges, in eV", "methods_and_checks": ["Each is a shorted, periodic stack at 0 K, relaxed in r²SCAN+rVV10 in VASP from one domain, with interfaces that the learned potential PET-MAD proposed. The other methods are single points on that structure. The electrodes are strained onto the film, by amounts and in cells that can differ between members. An alloy is one ordered arrangement. A stack with an electrode of pure Fe, Co or Ni has collinear spin, and any other has no spin, even if it's magnetic. A barrier is the distance from the Fermi level to the film's band edge, extrapolated to its outermost cations along the straight line of the electrostatic potential at its middle's atoms, whose slope is the field. In a polar (001) fluorite that line is fitted with a tail from each face, which falls to 31% a plane, so its field is the one that the middle would have without the faces' distortions. The values with HSE06's edges are r²SCAN+rVV10's, moved by HSE06's shift of the edge in the film's bulk, so for one bulk their changes are r²SCAN+rVV10's own. These ideal interfaces miss our marks against measured ones, which are rough, oxidised and full of defects. Our 52 barriers with HSE06's edges are a mean of 0.6 eV (28%) off, counting three that we couldn't calculate as wholly wrong, and their changes between electrodes 0.47 eV (94%), with 71% of signs right. In GaN the Fermi level always came out too near the valence band, by up to 1.2 eV. In our own tests, HSE06 in the whole stack differed from its edges alone by a mean of 0.15 eV, and by up to 0.7 (25%). An electrode twice as thick moved two stacks' barriers by up to 0.07 eV (3%), and Quantum ESPRESSO matched VASP's PBEsol barriers to a mean of 0.01 eV (under 1%). Faces of nearly the same energy can have very different barriers, and the search can miss a lower one. Between HfO₂, Hf₀.₅Zr₀.₅O₂ and ZrO₂ on one electrode, beyond the usual shift between those films, 30% of the barriers differed by over 0.25 eV (14% of their mean), and the worst by 2.5 eV, which can reverse the change on switching. So such a difference may come from the face that was found, and not from the film or electrode."]}, {"quantity": "the electron barrier at the top electrode, with the polarisation pointing towards it, in eV", "methods_and_checks": ["Each is a shorted, periodic stack at 0 K, relaxed in r²SCAN+rVV10 in VASP from one domain, with interfaces that the learned potential PET-MAD proposed. The other methods are single points on that structure. The electrodes are strained onto the film, by amounts and in cells that can differ between members. An alloy is one ordered arrangement. A stack with an electrode of pure Fe, Co or Ni has collinear spin, and any other has no spin, even if it's magnetic. A barrier is the distance from the Fermi level to the film's band edge, extrapolated to its outermost cations along the straight line of the electrostatic potential at its middle's atoms, whose slope is the field. In a polar (001) fluorite that line is fitted with a tail from each face, which falls to 31% a plane, so its field is the one that the middle would have without the faces' distortions. These ideal interfaces miss our marks against measured ones, which are rough, oxidised and full of defects. Our 52 barriers with HSE06's edges are a mean of 0.6 eV (28%) off, counting three that we couldn't calculate as wholly wrong, and their changes between electrodes 0.47 eV (94%), with 71% of signs right. In GaN the Fermi level always came out too near the valence band, by up to 1.2 eV. In our own tests, HSE06 in the whole stack differed from its edges alone by a mean of 0.15 eV, and by up to 0.7 (25%). An electrode twice as thick moved two stacks' barriers by up to 0.07 eV (3%), and Quantum ESPRESSO matched VASP's PBEsol barriers to a mean of 0.01 eV (under 1%). Faces of nearly the same energy can have very different barriers, and the search can miss a lower one. Between HfO₂, Hf₀.₅Zr₀.₅O₂ and ZrO₂ on one electrode, beyond the usual shift between those films, 30% of the barriers differed by over 0.25 eV (14% of their mean), and the worst by 2.5 eV, which can reverse the change on switching. So such a difference may come from the face that was found, and not from the film or electrode."], "members": [{"member": "PbTiO₃", "note": "Its cell has 15 Å², with an electrode strained by up to 5%. It has doubts on the k-mesh. ", "r²SCAN+rVV10": -0.52, "PBEsol": -0.52, "LDA": -0.51, "RPBE": -0.51, "TASK": -0.53}, {"member": "PbZr₀.₅Ti₀.₅O₃", "note": "Its cell has 32 Å², with an electrode strained by up to 2%. It has doubts on the k-mesh and carriers that may spill into the film in r²SCAN+rVV10.", "r²SCAN+rVV10": 0.24, "PBEsol": 0.12, "LDA": 0.07, "RPBE": 0.12, "TASK": 0.32}], "agreement": {"margin": 0.05, "all methods": {"on_each_member's_sign": {"agree": 2, "disagree": 0}, "on_each_pair's_order": {"agree": 1, "disagree": 0}}, "PBEsol against r²SCAN+rVV10": {"on_each_member's_sign": {"agree": 2, "disagree": 0}, "on_each_pair's_order": {"agree": 1, "disagree": 0}, "mean_difference": -0.06, "mean_absolute_difference_as_percent_of_the_mean_size": 15.8, "mean_absolute_difference_in_changes_between_members_as_percent_of_their_mean_size": 15.8}, "LDA against r²SCAN+rVV10": {"on_each_member's_sign": {"agree": 2, "disagree": 0}, "on_each_pair's_order": {"agree": 1, "disagree": 0}, "mean_difference": -0.08, "mean_absolute_difference_as_percent_of_the_mean_size": 23.7, "mean_absolute_difference_in_changes_between_members_as_percent_of_their_mean_size": 23.7}, "RPBE against r²SCAN+rVV10": {"on_each_member's_sign": {"agree": 2, "disagree": 0}, "on_each_pair's_order": {"agree": 1, "disagree": 0}, "mean_difference": -0.055, "mean_absolute_difference_as_percent_of_the_mean_size": 17.1, "mean_absolute_difference_in_changes_between_members_as_percent_of_their_mean_size": 17.1}, "TASK against r²SCAN+rVV10": {"on_each_member's_sign": {"agree": 2, "disagree": 0}, "on_each_pair's_order": {"agree": 1, "disagree": 0}, "mean_difference": 0.035, "mean_absolute_difference_as_percent_of_the_mean_size": 11.8, "mean_absolute_difference_in_changes_between_members_as_percent_of_their_mean_size": 11.8}}}, {"quantity": "the electron barrier at the top electrode, with the polarisation pointing away from it, with HSE06's band edges, in eV", "methods_and_checks": ["Each is a shorted, periodic stack at 0 K, relaxed in r²SCAN+rVV10 in VASP from one domain, with interfaces that the learned potential PET-MAD proposed. The other methods are single points on that structure. The electrodes are strained onto the film, by amounts and in cells that can differ between members. An alloy is one ordered arrangement. A stack with an electrode of pure Fe, Co or Ni has collinear spin, and any other has no spin, even if it's magnetic. A barrier is the distance from the Fermi level to the film's band edge, extrapolated to its outermost cations along the straight line of the electrostatic potential at its middle's atoms, whose slope is the field. In a polar (001) fluorite that line is fitted with a tail from each face, which falls to 31% a plane, so its field is the one that the middle would have without the faces' distortions. The values with HSE06's edges are r²SCAN+rVV10's, moved by HSE06's shift of the edge in the film's bulk, so for one bulk their changes are r²SCAN+rVV10's own. These ideal interfaces miss our marks against measured ones, which are rough, oxidised and full of defects. Our 52 barriers with HSE06's edges are a mean of 0.6 eV (28%) off, counting three that we couldn't calculate as wholly wrong, and their changes between electrodes 0.47 eV (94%), with 71% of signs right. In GaN the Fermi level always came out too near the valence band, by up to 1.2 eV. In our own tests, HSE06 in the whole stack differed from its edges alone by a mean of 0.15 eV, and by up to 0.7 (25%). An electrode twice as thick moved two stacks' barriers by up to 0.07 eV (3%), and Quantum ESPRESSO matched VASP's PBEsol barriers to a mean of 0.01 eV (under 1%). Faces of nearly the same energy can have very different barriers, and the search can miss a lower one. Between HfO₂, Hf₀.₅Zr₀.₅O₂ and ZrO₂ on one electrode, beyond the usual shift between those films, 30% of the barriers differed by over 0.25 eV (14% of their mean), and the worst by 2.5 eV, which can reverse the change on switching. So such a difference may come from the face that was found, and not from the film or electrode."], "members": [{"member": "PbTiO₃", "note": "Its cell has 15 Å², with an electrode strained by up to 5%. It has doubts on the k-mesh. ", "HSE06's edges on r²SCAN+rVV10's line-up": 1.21}, {"member": "PbZr₀.₅Ti₀.₅O₃", "note": "Its cell has 32 Å², with an electrode strained by up to 2%. It has doubts on the k-mesh and carriers that may spill into the film in r²SCAN+rVV10.", "HSE06's edges on r²SCAN+rVV10's line-up": 2.13}]}, {"quantity": "the electron barrier at the top electrode, with the polarisation pointing away from it, in eV", "methods_and_checks": ["Each is a shorted, periodic stack at 0 K, relaxed in r²SCAN+rVV10 in VASP from one domain, with interfaces that the learned potential PET-MAD proposed. The other methods are single points on that structure. The electrodes are strained onto the film, by amounts and in cells that can differ between members. An alloy is one ordered arrangement. A stack with an electrode of pure Fe, Co or Ni has collinear spin, and any other has no spin, even if it's magnetic. A barrier is the distance from the Fermi level to the film's band edge, extrapolated to its outermost cations along the straight line of the electrostatic potential at its middle's atoms, whose slope is the field. In a polar (001) fluorite that line is fitted with a tail from each face, which falls to 31% a plane, so its field is the one that the middle would have without the faces' distortions. These ideal interfaces miss our marks against measured ones, which are rough, oxidised and full of defects. Our 52 barriers with HSE06's edges are a mean of 0.6 eV (28%) off, counting three that we couldn't calculate as wholly wrong, and their changes between electrodes 0.47 eV (94%), with 71% of signs right. In GaN the Fermi level always came out too near the valence band, by up to 1.2 eV. In our own tests, HSE06 in the whole stack differed from its edges alone by a mean of 0.15 eV, and by up to 0.7 (25%). An electrode twice as thick moved two stacks' barriers by up to 0.07 eV (3%), and Quantum ESPRESSO matched VASP's PBEsol barriers to a mean of 0.01 eV (under 1%). Faces of nearly the same energy can have very different barriers, and the search can miss a lower one. Between HfO₂, Hf₀.₅Zr₀.₅O₂ and ZrO₂ on one electrode, beyond the usual shift between those films, 30% of the barriers differed by over 0.25 eV (14% of their mean), and the worst by 2.5 eV, which can reverse the change on switching. So such a difference may come from the face that was found, and not from the film or electrode."]}, {"quantity": "the top electrode's electron barrier with the polarisation pointing away from it, less that with it pointing towards it, in eV", "methods_and_checks": ["Each is a shorted, periodic stack at 0 K, relaxed in r²SCAN+rVV10 in VASP from one domain, with interfaces that the learned potential PET-MAD proposed. The other methods are single points on that structure. The electrodes are strained onto the film, by amounts and in cells that can differ between members. An alloy is one ordered arrangement. A stack with an electrode of pure Fe, Co or Ni has collinear spin, and any other has no spin, even if it's magnetic. A barrier is the distance from the Fermi level to the film's band edge, extrapolated to its outermost cations along the straight line of the electrostatic potential at its middle's atoms, whose slope is the field. In a polar (001) fluorite that line is fitted with a tail from each face, which falls to 31% a plane, so its field is the one that the middle would have without the faces' distortions. A cubic electrode on a perovskite starts from one registry in both polarities, and otherwise each polarity has its own lowest interfaces. A change in their bonding can outweigh the imperfect screening, and reverse the sign. The barriers' changes on switching also miss our mark. Eight are a mean of 0.7 eV (130%) from measured ones, which is worse than guessing no change. SrRuO₃'s screening length on BaTiO₃ is 2.1 and 3.4 times two measured ones. An electrode twice as thick moved two stacks' changes by 0.05 eV (14 and 10%). Faces of nearly the same energy can have very different barriers, and the search can miss a lower one. Between HfO₂, Hf₀.₅Zr₀.₅O₂ and ZrO₂ on one electrode, beyond the usual shift between those films, 30% of the barriers differed by over 0.25 eV (14% of their mean), and the worst by 2.5 eV, which can reverse the change on switching. So such a difference may come from the face that was found, and not from the film or electrode."], "members": [{"member": "PbTiO₃", "note": "Its cell has 15 Å², with an electrode strained by up to 5%. It has doubts on the k-mesh. "}, {"member": "PbZr₀.₅Ti₀.₅O₃", "note": "Its cell has 32 Å², with an electrode strained by up to 2%. It has doubts on the k-mesh and carriers that may spill into the film in r²SCAN+rVV10.", "r²SCAN+rVV10": 1.59, "PBEsol": 1.51, "LDA": 1.51, "RPBE": 1.53, "TASK": 1.77}]}, {"quantity": "the top electrode's effective screening length, in Å", "methods_and_checks": ["Each is a shorted, periodic stack at 0 K, relaxed in r²SCAN+rVV10 in VASP from one domain, with interfaces that the learned potential PET-MAD proposed. The other methods are single points on that structure. The electrodes are strained onto the film, by amounts and in cells that can differ between members. An alloy is one ordered arrangement. A stack with an electrode of pure Fe, Co or Ni has collinear spin, and any other has no spin, even if it's magnetic. A barrier is the distance from the Fermi level to the film's band edge, extrapolated to its outermost cations along the straight line of the electrostatic potential at its middle's atoms, whose slope is the field. In a polar (001) fluorite that line is fitted with a tail from each face, which falls to 31% a plane, so its field is the one that the middle would have without the faces' distortions. The effective screening length is ε₀ times the barrier's change on switching, over the displacement field's. A cubic electrode on a perovskite starts from one registry in both polarities, and otherwise each polarity has its own lowest interfaces. A change in their bonding can outweigh the imperfect screening, and reverse the sign. The barriers' changes on switching also miss our mark. Eight are a mean of 0.7 eV (130%) from measured ones, which is worse than guessing no change. SrRuO₃'s screening length on BaTiO₃ is 2.1 and 3.4 times two measured ones. An electrode twice as thick moved two stacks' changes by 0.05 eV (14 and 10%). Faces of nearly the same energy can have very different barriers, and the search can miss a lower one. Between HfO₂, Hf₀.₅Zr₀.₅O₂ and ZrO₂ on one electrode, beyond the usual shift between those films, 30% of the barriers differed by over 0.25 eV (14% of their mean), and the worst by 2.5 eV, which can reverse the change on switching. So such a difference may come from the face that was found, and not from the film or electrode."], "members": [{"member": "PbTiO₃", "note": "Its cell has 15 Å², with an electrode strained by up to 5%. It has doubts on the k-mesh. "}, {"member": "PbZr₀.₅Ti₀.₅O₃", "note": "Its cell has 32 Å², with an electrode strained by up to 2%. It has doubts on the k-mesh and carriers that may spill into the film in r²SCAN+rVV10.", "r²SCAN+rVV10": 0.1}]}, {"quantity": "the field along the polarisation, in MV/cm", "methods_and_checks": ["Each is a shorted, periodic stack at 0 K, relaxed in r²SCAN+rVV10 in VASP from one domain, with interfaces that the learned potential PET-MAD proposed. The other methods are single points on that structure. The electrodes are strained onto the film, by amounts and in cells that can differ between members. An alloy is one ordered arrangement. A stack with an electrode of pure Fe, Co or Ni has collinear spin, and any other has no spin, even if it's magnetic. A barrier is the distance from the Fermi level to the film's band edge, extrapolated to its outermost cations along the straight line of the electrostatic potential at its middle's atoms, whose slope is the field. In a polar (001) fluorite that line is fitted with a tail from each face, which falls to 31% a plane, so its field is the one that the middle would have without the faces' distortions. A cubic electrode on a perovskite starts from one registry in both polarities, and otherwise each polarity has its own lowest interfaces. A change in their bonding can outweigh the imperfect screening, and reverse the sign. The barriers' changes on switching also miss our mark. Eight are a mean of 0.7 eV (130%) from measured ones, which is worse than guessing no change. SrRuO₃'s screening length on BaTiO₃ is 2.1 and 3.4 times two measured ones. An electrode twice as thick moved two stacks' changes by 0.05 eV (14 and 10%). Faces of nearly the same energy can have very different barriers, and the search can miss a lower one. Between HfO₂, Hf₀.₅Zr₀.₅O₂ and ZrO₂ on one electrode, beyond the usual shift between those films, 30% of the barriers differed by over 0.25 eV (14% of their mean), and the worst by 2.5 eV, which can reverse the change on switching. So such a difference may come from the face that was found, and not from the film or electrode."], "members": [{"member": "PbTiO₃", "note": "Its cell has 15 Å², with an electrode strained by up to 5%. It has doubts on the k-mesh. "}, {"member": "PbZr₀.₅Ti₀.₅O₃", "note": "Its cell has 32 Å², with an electrode strained by up to 2%. It has doubts on the k-mesh and carriers that may spill into the film in r²SCAN+rVV10.", "r²SCAN+rVV10": -4.73, "PBEsol": -4.5, "LDA": -4.49, "RPBE": -4.55, "TASK": -5.26}]}]}